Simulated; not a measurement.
{"series": "Reduction of Co(III) with 3 × L, at a net charge of 0, to Co(II), with no proton", "what_changes": "the ligand L", "about": "These values are gathered from the members' own records, and the series may have further members that aren't given here. A pair of members is compared in the methods that have both. The methods disagree on it if two put it in opposite orders, each by more than any stated margin, and it's otherwise too close to tell if one is within that margin. Signs are counted likewise. A percentage is null where the mean size is within the margin. Agreement between methods doesn't show that they're right.", "quantities": [{"quantity": "standard potential against the hydrogen electrode, in V, with no outer waters", "methods_and_checks": ["Single points in def2-TZVPD and SMD water, with any CCSD(T) in a local approximation (DLPNO) and near its basis limit, on B3LYP-D4's structures and vibrations of the lowest forms that a learned potential proposed, at 25 °C. Each species' form was chosen by ωB97M-V, allowing for outer waters, and so needn't be its lowest without them, or in another method. Against 76 potentials that were measured, or follow from measured constants, ωB97M-V's values with no outer waters were 0.47 V off on average (83% of their mean size), with a mean error of +0.43. The other methods' average misses were: PBE0-D3(BJ) 0.36, r²SCAN-D4 0.27, LC-ωPBE-D3(BJ) 0.44, CCSD(T) 0.29 (on 12). Between like-charged cases that differ only in the ion or the ligand, the 104 changes were off by 29% of their measured mean size, and 99% of the 83 of 0.2 V or more had the right sign. Within one oxidation state, the 46 changes were off by 18% of their measured mean size, and 100% of the 35 of 0.2 V or more had the right sign. The check of ωB97M-V, whose marks were 0.3 V, 50% and 85%, was missed."], "members": [{"member": "chloride", "note": "[CoCl₃(H₂O)₃] + e⁻ ⇌ [CoCl₃(H₂O)₃]⁻.", "ωB97M-V": 1.97, "PBE0-D3(BJ)": 1.9, "r²SCAN-D4": 1.06, "LC-ωPBE-D3(BJ)": 1.74}, {"member": "fluoride", "note": "[CoF₃(H₂O)₃] + e⁻ ⇌ [CoF₃(H₂O)₂]⁻ + H₂O.", "ωB97M-V": 1.51, "PBE0-D3(BJ)": 1.6, "r²SCAN-D4": 0.67, "LC-ωPBE-D3(BJ)": 1.5}, {"member": "peroxide", "note": "[Co(HO₂)(H₂O₂)(O₂)(H₂O)₃] + e⁻ ⇌ [Co(HO₂)₃(H₂O)₃]⁻. For [Co(HO₂)(H₂O₂)(O₂)(H₂O)₃]: Its O₂ has a spin population of 1.1 in ωB97M-V, and so is largely a radical. The centre's oxidation state is only formal. Its record lists a doubt.", "ωB97M-V": 0.31, "PBE0-D3(BJ)": 0.01, "r²SCAN-D4": 0.09, "LC-ωPBE-D3(BJ)": 0.01}], "agreement": {"margin": 0.05, "all methods": {"on_each_member's_sign": {"agree": 2, "disagree": 0, "too_close_to_tell": 1}, "on_each_pair's_order": {"agree": 3, "disagree": 0}}, "PBE0-D3(BJ) against ωB97M-V": {"on_each_member's_sign": {"agree": 2, "disagree": 0, "too_close_to_tell": 1}, "on_each_pair's_order": {"agree": 3, "disagree": 0}, "mean_difference": -0.0933, "mean_absolute_difference_as_percent_of_the_mean_size": 12.1, "mean_absolute_difference_in_changes_between_members_as_percent_of_their_mean_size": 23.5}, "r²SCAN-D4 against ωB97M-V": {"on_each_member's_sign": {"agree": 3, "disagree": 0}, "on_each_pair's_order": {"agree": 3, "disagree": 0}, "mean_difference": -0.657, "mean_absolute_difference_as_percent_of_the_mean_size": 52.0, "mean_absolute_difference_in_changes_between_members_as_percent_of_their_mean_size": 41.6}, "LC-ωPBE-D3(BJ) against ωB97M-V": {"on_each_member's_sign": {"agree": 2, "disagree": 0, "too_close_to_tell": 1}, "on_each_pair's_order": {"agree": 3, "disagree": 0}, "mean_difference": -0.18, "mean_absolute_difference_as_percent_of_the_mean_size": 14.2, "mean_absolute_difference_in_changes_between_members_as_percent_of_their_mean_size": 17.5}}}, {"quantity": "standard potential against the hydrogen electrode, in V, with 12 outer waters", "methods_and_checks": ["Single points in def2-TZVPD and SMD water, with any CCSD(T) in a local approximation (DLPNO) and near its basis limit, on B3LYP-D4's structures and vibrations of the lowest forms that a learned potential proposed, at 25 °C. Any CCSD(T) has ωB97M-V's outer waters. All methods share their arrangements, which scatter by about 6 kJ/mol a solute, so small differences between members may be chance. Against 76 potentials that were measured, or follow from measured constants, ωB97M-V's values with 12 outer waters were 0.20 V off on average (34% of their mean size), with a mean error of +0.12. The other methods' average misses were: PBE0-D3(BJ) 0.19, r²SCAN-D4 0.31, CCSD(T) 0.08 (on 12). Between like-charged cases that differ only in the ion or the ligand, the 104 changes were off by 35% of their measured mean size, and 96% of the 83 of 0.2 V or more had the right sign. Within one oxidation state, the 46 changes were off by 14% of their measured mean size, and 100% of the 35 of 0.2 V or more had the right sign. The check of ωB97M-V, whose marks were 0.3 V, 50% and 85%, was passed."], "members": [{"member": "fluoride", "note": "[CoF₃(H₂O)₃] + e⁻ ⇌ [CoF₃(H₂O)₃]⁻.", "ωB97M-V": 1.69, "PBE0-D3(BJ)": 1.91, "r²SCAN-D4": 1.01}, {"member": "peroxide", "note": "[Co(HO₂)(H₂O₂)(O₂)(H₂O)₃] + e⁻ ⇌ [Co(HO₂)₃(H₂O)₃]⁻. For a cluster of [Co(HO₂)(H₂O₂)(O₂)(H₂O)₃]: Its O₂ has a spin population of 1.0 in ωB97M-V, and so is largely a radical. The centre's oxidation state is only formal. Its record lists a doubt.", "ωB97M-V": 0.74, "PBE0-D3(BJ)": 0.71, "r²SCAN-D4": 0.77}], "agreement": {"margin": 0.05, "all methods": {"on_each_member's_sign": {"agree": 2, "disagree": 0}, "on_each_pair's_order": {"agree": 1, "disagree": 0}}, "PBE0-D3(BJ) against ωB97M-V": {"on_each_member's_sign": {"agree": 2, "disagree": 0}, "on_each_pair's_order": {"agree": 1, "disagree": 0}, "mean_difference": 0.095, "mean_absolute_difference_as_percent_of_the_mean_size": 10.3, "mean_absolute_difference_in_changes_between_members_as_percent_of_their_mean_size": 26.3}, "r²SCAN-D4 against ωB97M-V": {"on_each_member's_sign": {"agree": 2, "disagree": 0}, "on_each_pair's_order": {"agree": 1, "disagree": 0}, "mean_difference": -0.325, "mean_absolute_difference_as_percent_of_the_mean_size": 29.2, "mean_absolute_difference_in_changes_between_members_as_percent_of_their_mean_size": 74.7}}}]}